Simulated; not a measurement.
{"step": "CH3N(CH)CH3* → CH3N(C)CH3* + H*", "face": "NiAl(110)", "about": "Part of a network of reactions for the thermal atomic layer deposition of NiAl on itself. The slab was cut from the crystal at rev-vdW-DF2's lattice (a = 2.881 Å), and is 6.2 Å thick, with its lowest 50% of atoms held and Al and Ni outermost. In rev-vdW-DF2 it had the lowest surface energy of 8 endings of 5 low-index faces that aren't polar, each in its smallest cell, at chemical potentials midway between those of the film's equilibria with its two neighbouring solids. In rev-vdW-DF2's tests of this slab with Cl, CO and an adatom, a finer k-mesh than the energies' moved an energy of adsorption by up to 0.02 eV (1.2%), a wider cell (where the site was the same) by 0.01 eV (1.1%), and more held layers by 0.04 eV (2.9%), where the percentages are of those energies' mean size.", "method": "Plane-wave PAW DFT in our DFT code. rev-vdW-DF2 made the structures and vibrations, from starts that learned potentials proposed, and r²SCAN+rVV10, optB88-vdW and RPBE are single points on those structures. optB88-vdW is close kin to rev-vdW-DF2, so their agreement shows little, and RPBE has no dispersion, so it binds large fragments too weakly. A star marks what is adsorbed. Each fragment is alone in its cell on a clean face, where a film that grows is crowded and rough. Energies are electronic, with no zero-point energy unless they say so. The slab is Al32Ni32, with its lowest 32 atoms held, in a cell of 0.94 nm² by 25 Å, with a dipole correction. Its k-mesh is 2×2 shifted for structures and 3×3 for energies, which are extrapolated from a Gaussian smearing of 0.2 eV. Each energy had a search for lower electronic states. rev-vdW-DF2's also tested for a magnet, and the other methods have spin only where it found one. Wavenumbers are with the slab held still, so by the reduced mass the stretch of a bond to one of its atoms is too low, by up to about half where that atom is much the lighter. Reactants and products are each at their lowest found, and apart, from runs that aren't among those timed here. Atoms count as bonded within 1.22 times the sum of their covalent radii plus 0.1 Å, and hollows of different stacking aren't told apart.", "search": "The learned potential PET-MAD began 18 scans and 40 guesses with the bonds half made, and refined the lowest, which it also tried at 24 other places. Another learned potential climbed from 32 copies of the lowest tops. DFT tried 4 of the lowest paths, and a lower one may exist. Moves between sites and conformers are taken to be faster than the step. One calculator jumped between all these structures, which is the likely cause of any warning on its trajectory's energy.", "known_errors": ["Against 15 barriers of small molecules on Ru, Rh, Ir and NiAl, derived from measurements (three are those of functionals that match molecular beams, one of them RPBE), the mean absolute error was 0.41 eV (46% of the mean size) in rev-vdW-DF2, 0.50 (55%) in r²SCAN+rVV10, 0.35 (39%) in optB88-vdW and 0.16 (18%) in RPBE. On average rev-vdW-DF2 put the 7 from the gas 0.56 eV (77%) too low, the 5 splittings on the surface 0.29 eV (31%) too low and the 3 recombinations 0.28 eV (22%) too high. In rev-vdW-DF2, 29 differences between them of over 0.2 eV (0.87 on average) were 58% off, and 86% had the right sign. So rev-vdW-DF2 missed our pass mark (0.2 eV and 25%, with differences under 50% off and 85% right in sign). RPBE met it. Trends between faces are barely tested. No measured case had a halogen, a precursor or a large ligand, or was on Mo or a silicide.", "A random 162 steps were searched again on PET-MAD alone, about three times as hard and from another seed. In rev-vdW-DF2 its top was over 0.1 eV lower (about 14% of a typical barrier) in 24, and that much higher in 11. Only 10 of the lower ones were converged saddles that lead to the products, and those were at most 0.5 eV lower.", "As a test of the program alone, VASP made r²SCAN+rVV10 single points on the same structures for 1099 steps of smaller fragments without spin. Its barriers differed from our DFT code's by a mean 0.004 eV (0.6% of their mean size), and by at most 0.03."], "outcome": "The top is a saddle that was converged on DFT's forces, with a negative curvature along its mode. DFT relaxations from its two sides gave the structures before and after it. Those could stop at 0.05 eV/Å, so either may be a shelf and no true minimum.", "top_above_the_reactants_eV": {"rev-vdW-DF2": 0.79, "r²SCAN+rVV10": 0.73, "optB88-vdW": 0.93, "RPBE": 0.58, "range": "0.35 eV, 46% of their mean size (0.20 eV without RPBE)"}, "reaction_energy_eV": {"rev-vdW-DF2": -0.01, "r²SCAN+rVV10": -0.13, "optB88-vdW": 0.13, "RPBE": -0.2, "range": "0.33 eV, 281% of their mean size (0.26 eV without RPBE)", "signs": "differ"}, "rates": {"about": "By transition-state theory, at kT/h over the highest in free energy of the top and the two sides, with no tunnelling, diffusion or count of equivalent paths. Where two fragments meet, a constant is per site, and is to be multiplied by both coverages. The adsorbate's atoms vibrate harmonically on a rigid slab, with imaginary modes and those under 50 cm⁻¹ raised to that, which understates the entropy of what is loosely bound.", "°C": [200, 300, 400], "forward": {"rev-vdW-DF2_zero_point_change_to_the_top_eV": -0.15, "rev-vdW-DF2_prefactor_over_the_top_at_300_°C_per_s": "1.8e+14", "log10_rate_constant_per_s": {"rev-vdW-DF2": [7.3, 8.7, 9.6], "r²SCAN+rVV10": [7.9, 9.1, 10.0], "optB88-vdW": [5.8, 7.4, 8.5], "RPBE": [9.5, 10.4, 11.1], "range": [3.7, 3.0, 2.6], "range_without_RPBE": [2.1, 1.7, 1.5]}}, "backward": {"rev-vdW-DF2_zero_point_change_to_the_top_eV": 0.0, "rev-vdW-DF2_prefactor_over_the_top_at_300_°C_per_s": "3.9e+12", "log10_rate_constant_per_s": {"rev-vdW-DF2": [4.1, 5.6, 6.7], "r²SCAN+rVV10": [3.4, 5.0, 6.2], "optB88-vdW": [4.0, 5.5, 6.6], "RPBE": [4.2, 5.7, 6.7], "range": [0.8, 0.7, 0.5], "range_without_RPBE": [0.7, 0.6, 0.5]}}}, "in_rev-vdW-DF2": {"apart": {"CH3N(CH)CH3*": "C to 2 Al and 1 Ni; N to 1 Al", "CH3N(C)CH3*": "C to 2 Al and 2 Ni", "H*": "H to 1 Al and 2 Ni"}, "along_the_path": {"before": {"eV_against_the_top_on_the_structures_mesh": -0.4, "parting_C1–H2_Å": 1.1, "bonded": "C to 1 Ni"}, "top": {"eV_against_the_top_on_the_structures_mesh": 0.0, "parting_C1–H2_Å": 1.54, "bonded": "C to 1 Al and 2 Ni; H to 1 Ni"}, "after": {"eV_against_the_top_on_the_structures_mesh": -0.75, "parting_C1–H2_Å": 3.06, "bonded": "C to 2 Al and 2 Ni; H to 1 Al and 2 Ni"}}, "at_the_top": {"bonds_to_the_slab_Å": {"C1–Ni(s)": [1.91, 1.95], "C1–Al(s)": [2.3], "H2–Ni(s)": [1.51]}, "own_bonds_Å": {"C1–N3": 1.36, "N3–C4": 1.46, "N3–C8": 1.46}, "bader_charge_e": -0.58, "bader_charges_e": {"C1": -0.21, "N3": -1.08, "C4": 0.32, "C8": 0.32}, "work_function_eV": {"clean": 4.89, "with_it": 3.75}, "d_band_centre_of_the_bonded_atoms_when_clean_eV": -1.53, "largest_move_of_a_slab_atom_Å": 0.21, "wavenumbers_cm-1": "695i 58 82 105 119 145 204 261 274 391 482 503 653 852 1025 1061 1095 1117 1201 1323 1385 1414 1422 1431 1433 1464 1890 2887 2895 2980 2987 3033 3035", "structure_Å": "C1 0.00 0.00 1.26; H2 -1.43 -0.56 1.37; N3 0.26 -0.04 2.59; C4 -0.06 -1.22 3.39; H5 -0.16 -0.93 4.45; H6 0.74 -1.98 3.30; H7 -1.00 -1.67 3.04; C8 1.22 0.89 3.18; H9 2.25 0.49 3.11; H10 1.17 1.84 2.65; H11 0.97 1.04 4.24; Al(s) 1.53 -1.11 -0.04; Ni(s) 0.57 1.27 -0.04; Ni(s) -1.02 -1.12 0.03"}}, "run_times": ["a search for a fragment's poses with the learned potential PET-MAD (75 atoms): 352 s on 16 vCPUs (AMD EPYC).", "a search for a step's saddles with the learned potential PET-MAD (75 atoms): 659 s on 16 vCPUs (AMD EPYC).", "rev-vdW-DF2 search for a saddle and its ends in our DFT code, with the learned potential PET-MAD choosing the steps, 2 runs (75 atoms): 421 to 700 s each on 16 vCPUs (AMD EPYC).", "rev-vdW-DF2 relaxation of a slab in our DFT code (64 atoms): 23 s on 16 vCPUs (AMD EPYC).", "rev-vdW-DF2 single point on a slab in our DFT code, with a search for lower electronic states, 3 runs (64 to 75 atoms): 12 to 229 s each on 16 vCPUs (AMD EPYC).", "r²SCAN+rVV10 single point on a slab in our DFT code, with a search for lower electronic states, 2 runs (64 to 75 atoms): 68 to 136 s each on 16 vCPUs (AMD EPYC, Intel Xeon).", "optB88-vdW single point on a slab in our DFT code, with a search for lower electronic states, 2 runs (64 to 75 atoms): 25 to 37 s each on 16 vCPUs (AMD EPYC).", "RPBE single point on a slab in our DFT code, with a search for lower electronic states, 2 runs (64 to 75 atoms): 17 to 30 s each on 16 vCPUs (AMD EPYC).", "searches for saddles and their ends with a learned potential, and not DFT (75 atoms): 32 s on one shared H100.", "rev-vdW-DF2 force constants of an adsorbate by finite differences in our DFT code, 2 runs (75 atoms): 310 to 408 s each on 16 vCPUs (AMD EPYC)."]}